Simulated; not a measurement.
{"formula": "BaPuO3", "space_group": "Pnma", "property": "relaxed structure and formation energy", "method": {"name": "r²SCAN+U (U = 1 eV on Pu)", "program": "dft", "known_error": "On 18 oxides and halides of Np and Pu in our tests, each left out of the fit of its elements' energies, it missed measured formation enthalpies by 0.04 eV per atom on average, but, partly against estimated enthalpies, it put some halides 0.05 to 0.27 too low."}, "notes": ["A learned potential took the relaxation's first steps, and DFT finished it. No distortion of lower symmetry was looked for, except any that an order of spins or orbitals brings, so the crystal may be unstable against one.", "The values with spin–orbit coupling rest on a further run, with no atom moved and the spins started along c. All the others leave it out.", "The hull is built from a list of measured and predicted phases of these elements, in the same method. Most of those were relaxed by a learned potential and then loosely by DFT, which in a few left the potential's cell as it was.", "The energies of the metals with a U, and of O₂, F₂ and Cl₂, each have a shift that is fitted to measured formation enthalpies.", "The density takes Pu's mass number as 244.", "A label such as O1 counts that element's sites, in the structure's order.", "The formation energy is relative to bcc Ba, Pu's fitted energy and O₂'s fitted energy.", "The moments on plutonium are the spins alone, without the orbital moment, which opposes the spin and is usually as large or larger. The real moments on plutonium, and their order, may be quite different, or they may vanish.", "Plutonium has no stable isotope, so this crystal is radioactive.", "The formation energy isn't corrected for spin–orbit coupling.", "In our tests on NpO₂ and PuO₂, the gap in r²SCAN+U was 0.9 to 1.4 eV too narrow (against the measured gaps in McCleskey et al., J. Appl. Phys. 113, 013515, 2013).", "With spin–orbit coupling a gap in r²SCAN+U is usually too narrow, so it needn't be nearer the real one than the gap without.", "r²SCAN+U can choose the wrong magnetic order, or give one to a crystal that really has none."], "caution": "Some of these results are doubtful; see the notes after them.", "values": {"formation_energy_eV_per_atom": -3.381, "energy_above_hull_meV_per_atom": 0, "band_gap_eV": 1.39, "gap_is_direct": true, "least_direct_gap_eV": 1.39, "density_g_per_cm3": 8.43, "volume_Å3_per_atom": 16.91, "magnetic_order": "ferromagnetic", "kind_of_order_is_decided_in_this_method": true, "net_moment_μB_per_formula_unit": 4.0, "band_gap_with_spin_orbit_eV": 1.27, "dimensions_of_bonding": 3, "is_polar": false, "nearest_neighbours_Å": {"Pu–O": 2.23, "Ba–O": 2.73}, "neighbours": {"Ba": "9 O at 2.73 to 3.31 Å [3 more O at 3.52 to 3.57 Å]", "Pu": "6 O (2 at 2.23 and 4 at 2.24 Å) [PuO₆ octahedron]", "O1": "2 Pu at 2.24 Å (156° apart) and 3 Ba (1 at 2.73, 1 at 2.97 and 1 at 3.31 Å)", "O2": "2 Pu at 2.23 and 2.24 Å (158° apart) and 3 Ba (1 at 2.74, 1 at 2.87 and 1 at 3.28 Å)"}, "shortest_distances_of_other_pairs_Å": {"Ba–Pu": 3.72}, "lowest_mixture_of_other_formulas": [{"formula": "Ba3Pu2O7", "space_group": "Cmcm", "share_of_atoms": 0.8, "formation_energy_eV_per_atom": -3.294, "structure_is_by_analogy": true}, {"formula": "PuO2", "space_group": "Fm-3m", "share_of_atoms": 0.2, "formation_energy_eV_per_atom": -3.613, "structure_is_from": "the Materials Project"}], "energy_above_that_mixture_meV_per_atom": -24}, "measured": ["Measured at an unlisted temperature: a = 6.193 Å, b = 8.744 Å and c = 6.219 Å (Acta Crystallographica B 44, 575, 1988; COD 2107061). The relaxed volume is 0.4% larger. In the measured cell, the relaxed fractional coordinates put every atom within 0.08 Å of its measured place.", "The measured enthalpy of formation is −3.443 eV per atom, a second-law value, by Knudsen-cell mass spectrometry, taken here to be of the form with space group Pnma (Nakajima et al., Journal of the Mass Spectrometry Society of Japan, 1999). A value from equilibria is for the temperatures at which they were measured, unless it has been carried over to 298 K.", "A measured enthalpy of formation is usually for about 298 K, and from the elements in their standard states. It includes zero-point motion and the heat that the compound and its elements take up from 0 K, which a calculated formation energy leaves out.", "Measured on BaPuO3 (perovskite type): density 8.385 g/cm³ (X-ray cell volume).", "Measured: formation enthalpy -1661 kJ/mol, or -3.443 eV per atom (a second-law value, by Knudsen-cell mass spectrometry).", "Measured: formation enthalpy -1661 kJ/mol (a second-law value, by Knudsen-cell mass spectrometry).", "Measured: volume 16.84 Å³/atom (diffraction)."], "structure": {"cell": {"a": 6.189, "b": 8.769, "c": 6.232}, "sites": [["Ba", "4c", 0.0154, 0.25, 0.4897], ["Pu", "4a", 0, 0, 0], ["O", "4c", 0.4872, 0.25, 0.5738], ["O", "8d", 0.2327, 0.5443, 0.7326]], "relaxed_in": "r²SCAN+U (U = 1 eV on Pu)", "before_relaxation": {"source": "a measured one from the Crystallography Open Database", "space_group": "Pnma", "cell": {"a": 6.193, "b": 8.744, "c": 6.219}, "sites": [["Ba", "4c", 0.0134, 0.25, 0.497], ["Pu", "4a", 0, 0, 0], ["O", "4c", 0.4884, 0.25, 0.5703], ["O", "8d", 0.2281, 0.5368, 0.7275]]}}, "notes_on_the_results": {"notes": ["Another structure of this formula, one built by analogy with a form of BaCeO₃, in space group Imma, is level with the crystal, and has nearly the same volume.", "The relaxed crystal is itself among the listed phases, one from the Materials Project, and the Materials Project or the COD lists a sample in its space group.", "Occupations of the f shells' natural orbitals, out of 1 for each spin, with U = 1 eV on Pu: Pu, majority 0.99 × 3, 0.98, 0.18, 0.16, 0.11 and minority 0.12 × 2, 0.11, 0.04 × 3, 0.00. These 5f orbitals are found without spin–orbit coupling, which would mix them, so the real states are combinations of them.", "The electrons with a U may settle in several states, and this is the lowest that a search found in this cell.", "The band gap is direct, at Γ. Both edges of the gap belong to the majority spin."]}, "run_times": {"relaxation_and_ground_state": ["r²SCAN+U single point, 2 runs (20 atoms, 36 k-points, spin-polarised): 6 to 28 s each on one H100 GPU.", "r²SCAN+U single point, 8 runs (20 atoms, spin-polarised): from 29 s (36 k-points, light settings) to 5.3 min (144 k-points) on 4 vCPUs, summing to 11 min.", "r²SCAN+U single point, 18 runs (spin-polarised): from 16 s (20 atoms, 3×3×3 k-mesh, light settings) to 7.4 min (40 atoms, 72 k-points) on 16 vCPUs, summing to 22 min.", "r²SCAN+U search for the lowest filling of the orbitals, 2 runs (20 atoms, 8 k-points, spin-polarised, light settings): 68 s to 10 min each on 4 vCPUs.", "r²SCAN+U relaxation (20 atoms, 36 k-points, spin-polarised, 7 steps): 22 s on one H100 GPU.", "r²SCAN+U single point with band energies, 2 runs (20 atoms, 144 k-points, spin-polarised): 39 s (bands at 4 k-points) and 68 s (bands at 66 k-points) on 16 vCPUs (Intel Xeon).", "r²SCAN+U single point with band energies (20 atoms, 24 k-points, bands at 12 k-points, spin-polarised): 6 s on one H100 GPU.", "r²SCAN+U+SOC single point with band energies, 2 runs (20 atoms, 24 k-points): 5.7 min (bands at 12 k-points) and 10 min (with a search for the band edges over many further k-points) on 16 vCPUs (Intel Xeon).", "Together these used 12 vCPU-hours and 62 s of an H100."]}}